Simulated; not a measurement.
{"property": "core-level binding energies and their shifts (XPS)", "surface": "amorphous Ta₂O₅ with 4.7 OH per nm²", "species": "What this step leaves on the surface.", "step": "Later ligand exchange, on amorphous Ta₂O₅ with 4.7 OH per nm²: first Hf(NMe₂)₄ binds at O–H and loses NMe₂ as HNMe₂; and in this step the grafted group loses NMe₂ as HNMe₂ to another O–H", "equation": "O–H* + O–Hf(NMe₂)₃* → (O)₂Hf(NMe₂)₂* + HNMe₂", "notation": "A star marks what is bound to the surface. The atoms before a grafted atom count the surface's hydrogens that its ligands have taken, and it may be bonded to more. NMe₂ is dimethylamido.", "molecules": ["Hf(NMe₂)₄, tetrakis(dimethylamido)hafnium (TDMAH)", "HNMe₂, dimethylamine"], "structure_from": "r²SCAN+rVV10 in our DFT code relaxed it, after a search with a learned potential. Nothing here shows that the step occurs, and the product may have lower forms.", "series": ["Core levels after a step on several surfaces: first Hf(NMe₂)₄ binds at X–H and loses NMe₂ as HNMe₂; and in this step the grafted group loses NMe₂ as HNMe₂ to another X–H, changing the surface", "Core levels after a step on amorphous Ta₂O₅ with 4.7 OH per nm²: first M(NMe₂)₄ binds at O–H and loses NMe₂ as HNMe₂; and in this step the grafted group loses NMe₂ as HNMe₂ to another O–H, changing the central atom M", "Core levels after a step on amorphous Ta₂O₅ with 4.7 OH per nm²: first HfL₄ binds at O–H and loses L as HL; and in this step the grafted group loses L as HL to another O–H, changing the ligand L", "Core levels after a step on amorphous Ta₂O₅ with 4.7 OH per nm²: first a precursor of Hf binds at O–H and loses NMe₂ as HNMe₂; and in this step the grafted group loses NMe₂ as HNMe₂ to another O–H, changing the rest of the precursor", "Core levels after a step on amorphous Ta₂O₅ with 4.7 OH per nm²: Hf(NMe₂)₄ loses one NMe₂ after another, the first as it arrives from the gas, changing the number of ligands already lost"], "slab": "The slab was cut from a glass that the learned potential PET-MAD-S 1.6 quenched from the melt, and that r²SCAN+rVV10 relaxed to zero stress. Its lower part is held, and carries three split water molecules. That potential placed the water, and annealed the slab, and r²SCAN+rVV10 then chose among several forms. Here its cell has 66 O, 24 Ta, 22 H, Hf, 4 C and 2 N in all, on 1.27 nm², which makes 0.79 of the added species per nm². This is one patch of 1.3 nm² of one glass, whose sites differ from each other and from other patches'. The clean face is metastable, as a rearranged form of a slab of 102 atoms lies about 1.0 eV lower in r²SCAN+rVV10.", "definition": "A binding energy is the energy that takes one electron out of that atom's core shell, with the other electrons relaxed and the nuclei held, as in the main line of an X-ray photoelectron spectrum (XPS). It counts from the clean face's vacuum level, with the substrate's own lines held where they are on the clean face, as spectra are aligned in practice. A measured spectrum counts from the sample's Fermi level, and so lies several eV lower, so it's the distances between the lines here, the substrate's included, that compare with one. A shift is this line less the other, so that a positive one is a higher binding energy. Its initial-state part is the change in the depth of the shell's Kohn–Sham level without a hole, and its final-state part is the rest, which is negative where the hole is better screened. Satellites, multiplets and vibrations are left out.", "method": "Plane-wave PAW DFT in VASP 6.6.1, in r²SCAN, HSE06 and PBEsol, all on that one structure, with a cutoff of 450 eV, real-space projectors, Gaussian smearing of 0.05 eV, the Γ point, and the Coulomb kernel cut off across the vacuum. The PAW files are O, Ta_pv, H, Hf_sv_GW, C and N_GW. Each energy is the difference of two self-consistent total energies, with and without the hole (ΔSCF). The hole is spherical and has no spin, and the rest of the core is frozen. The runs have no spin. The electron leaves the slab. Our own classical correction turns the thin slab, with a hole in every cell, into a thick solid with one hole. It treats the hole as a charge in a layered dielectric (after Komsa and Pasquarello, Phys. Rev. Lett. 110, 095505, 2013), whose permittivity is the slab's own answer to a field in r²SCAN. With a hole the bands' fillings are held, with few or no empty bands, so VASP's warnings of too few bands and of their order are expected. The energy is minimised until a step gains under 3 meV, or for at most 16 steps (twice, if those still gain over 30), in PBEsol from the ground state's orbitals, and then in each other functional from the last one's. That aims at the state which grows out of the ground state, though where the hole pulls an empty level down, electrons can drift into it. Charges are Bader's, from critic2, and count the hole's own. They're only a rough guide to a shift, since a hole makes its atom's basin swell, and the border between two atoms of one element moves easily. So a species' gain of Bader electrons overstates what the hole draws from the slab, most of all where its atom is bonded to the surface. A bond here is a distance within about 0.4 Å of the sum of two covalent radii.", "scale": "The calculation gives only differences, so each functional is made to match one measured line of each element, which no shift depends on: Hf 4f7/2 at 14.2 eV from the Fermi level in hafnium (as given by the X-Ray Data Booklet), with HSE06 made to match r²SCAN on HfCl4 gas instead; N 1s at 405.52 eV in NH3 gas (as given by Jana and Herbert, 2023); C 1s at 290.84 eV in CH4 gas (as given by Wang and Chong, 2025); O 1s at 539.9 eV in H2O gas (as given by Ozaki et al., 2016); Ta 4f7/2 at 21.6 eV from the Fermi level in tantalum (as given by the X-Ray Data Booklet), with HSE06 made to match r²SCAN on TaCl5 gas instead. ", "known_errors": "Our lab check was on OH, water and small molecules on oxides, half of them on TiO₂. r²SCAN missed 14 measured shifts between two lines of one element in one sample by 0.30 eV on average, or 11% of their mean size (HSE06 by 0.31 eV and PBEsol by 0.29 eV), and by 1.1 at most, and had the right sign in 14 of the 14 of 0.2 eV or more. It missed 4 distances between lines of unlike elements by 0.34 eV on average, or 0.16% (HSE06 by 0.26 eV and PBEsol by 0.53 eV), and by 0.5 at most. That met our own marks. It had no case like this one, with such a species on this sort of substrate, so these values' errors may be larger. A transition metal's own line in a compound is less sure: r²SCAN missed 6 measured shifts of Ti, Cr, Fe and Co between gases by 0.45 eV on average, or 18% (HSE06 by 0.30 eV). The scale of Hf and Ta is set in a metallic crystal, and carries over to other materials less well. On such scales r²SCAN's binding energies of gases were off from measurements by -0.1 to +0.1 eV for Sn, -1.2 to -0.3 eV for Ti, -1.1 to -0.3 eV for Cr, +0.3 to +0.4 eV for Fe and +0.2 to +0.9 eV for Co (at most 0.3%), and no other element was tested. A distance between such a line and another element's has that error too, and shifts between like compounds should be surer. On the molecules by which we chose the PAW files, r²SCAN's shifts differed on average from those of all-electron PySCF, whose whole core relaxes, by 0.04 eV for Hf (2%; 3 molecules; 0.25 eV in the final-state part alone), 0.04 eV for N (1%; 8 molecules; 0.02 eV in the final-state part alone), 0.05 eV for C (1%; 10 molecules; 0.03 eV in the final-state part alone), 0.03 eV for O (2%; 8 molecules; 0.05 eV in the final-state part alone) and 0.19 eV for Ta (6%; 3 molecules; 0.07 eV in the final-state part alone). In tests on a few insulators and semiconductors, a line moved by 0.03 eV on average and 0.16 at most with the holes twice as far apart, at the same coverage (21 holes, in PBEsol); by 0.03 eV on average and 0.10 at most with a thicker slab (9 holes, in PBEsol); by 0.01 eV on average and 0.08 at most with a finer k-mesh (15 holes, in PBEsol); by 0.03 eV on average and 0.13 at most with a cutoff of 600 eV and exact projectors (9 holes, in r²SCAN). Between our thin slabs of one compound, the distance of the substrate's own lines from each other varies by up to about 0.4 eV (0.7 in SrTiO₃). No shift of a surface species from a free molecule was checked against measurements, and such a one also has the error of the face's vacuum level. The lines are for this coverage, and include the field of the species in the other cells. In three PBEsol tests outside metals, a quarter of the coverage moved a line by 0.14 to 0.37 eV, or 14 to 27% of the species' change to the vacuum level. A line also depends on its structure: bonds 0.02 Å shorter moved one molecule's Hf 4f by 0.22 eV.", "substrate": {"about": "Its own lines are of a hole on one atom near the clean slab's middle, which is only 6 Å under its outermost atoms, moved by their initial-state shifts to the mean of that element's atoms there.", "binding_energy_eV": {"Ta 4f7/2": {"r²SCAN": 31.09, "HSE06": 31.19, "PBEsol": 30.48}, "O 1s": {"r²SCAN": 535.23, "HSE06": 535.32, "PBEsol": 535.34}}, "standard_deviation_of_those_atoms'_levels_in_r²SCAN_eV": {"Ta": 0.24, "O": 0.39}, "electronic_permittivity_in_the_slab's_middle_in_r²SCAN": 4.7, "change_of_the_vacuum_level_from_the_clean_face's_in_r²SCAN_eV": -0.3}, "lines": [{"line": "Hf 4f7/2", "atom": "Hf1", "which_is": "Hf in C4H12HfN2, bonded to 2 N, and to 3 O of the surface", "atoms_like_it_with_itself": 1, "bond_lengths_ang": {"N": [2.02, 2.02], "surface O": [1.99, 2.15, 2.18]}, "height_over_the_clean_face's_outermost_heavy_atom_ang": 0.1, "binding_energy_eV": {"r²SCAN": 20.5, "HSE06": 20.52, "PBEsol": 20.18}, "shifts": [{"from": "free Hf(NMe2)4's Hf bonded to 4 N", "eV": {"r²SCAN": 0.31, "HSE06": 0.33, "PBEsol": 0.26}, "initial-state_part_in_r²SCAN_eV": 1.07, "final-state_part_in_r²SCAN_eV": -0.76}], "in_r²SCAN": {"bader_charge_without_and_with_the_hole_e": [2.46, 2.53], "species'_gain_of_bader_electrons_with_the_hole": 0.38, "correction_for_the_hole's_images_already_included_eV": 2.82}}, {"line": "N 1s", "atom": "N2", "which_is": "N in C4H12HfN2, bonded to 2 C and Hf", "atoms_like_it_with_itself": 2, "bond_lengths_ang": {"C": [1.45, 1.45], "Hf": [2.02]}, "height_over_the_clean_face's_outermost_heavy_atom_ang": 1.5, "binding_energy_eV": {"r²SCAN": 402.6, "HSE06": 402.64, "PBEsol": 402.74}, "shifts": [{"from": "free Hf(NMe2)4's N bonded to 2 C and Hf", "eV": {"r²SCAN": -0.36, "HSE06": -0.36, "PBEsol": -0.39}, "initial-state_part_in_r²SCAN_eV": 0.39, "final-state_part_in_r²SCAN_eV": -0.75}], "in_r²SCAN": {"bader_charge_without_and_with_the_hole_e": [-1.29, -1.19], "species'_gain_of_bader_electrons_with_the_hole": 0.17, "range_of_the_like_atoms'_initial-state_shifts_from_this_one_eV": [0.0, 0.13], "correction_for_the_hole's_images_already_included_eV": 2.97}}, {"line": "C 1s", "atom": "C3", "which_is": "C in C4H12HfN2, bonded to 3 H and N", "atoms_like_it_with_itself": 4, "bond_lengths_ang": {"H": [1.09, 1.1, 1.1], "N": [1.45]}, "height_over_the_clean_face's_outermost_heavy_atom_ang": 2.5, "binding_energy_eV": {"r²SCAN": 290.53, "HSE06": 290.59, "PBEsol": 290.48}, "shifts": [{"from": "free Hf(NMe2)4's C bonded to 3 H and N (the mean of 8 such atoms, at 290.92 eV in r²SCAN, which lie from 290.85 to 290.98)", "eV": {"r²SCAN": -0.38, "HSE06": -0.35, "PBEsol": -0.42}, "initial-state_part_in_r²SCAN_eV": 0.34, "final-state_part_in_r²SCAN_eV": -0.72}], "in_r²SCAN": {"bader_charge_without_and_with_the_hole_e": [0.37, -0.74], "species'_gain_of_bader_electrons_with_the_hole": 0.13, "range_of_the_like_atoms'_initial-state_shifts_from_this_one_eV": [-0.25, 0.19], "correction_for_the_hole's_images_already_included_eV": 3.08}}, {"line": "O 1s", "atom": "O4", "which_is": "surface O bonded to H and Ta, and to Hf of the species", "atoms_like_it_with_itself": 1, "bond_lengths_ang": {"H": [0.96], "Ta": [2.09], "species Hf": [2.18]}, "height_over_the_clean_face's_outermost_heavy_atom_ang": 0.0, "binding_energy_eV": {"r²SCAN": 537.29, "HSE06": 537.35, "PBEsol": 537.25}, "shifts": [{"from": "the substrate's own line", "eV": {"r²SCAN": 2.06, "HSE06": 2.04, "PBEsol": 1.9}, "initial-state_part_in_r²SCAN_eV": 0.82, "final-state_part_in_r²SCAN_eV": 1.24}], "in_r²SCAN": {"bader_charge_without_and_with_the_hole_e": [-1.31, -0.8], "correction_for_the_hole's_images_already_included_eV": 2.73}}, {"line": "O 1s", "atom": "O5", "which_is": "surface O bonded to 2 Ta, and to Hf of the species", "atoms_like_it_with_itself": 1, "bond_lengths_ang": {"Ta": [1.97, 2.11], "species Hf": [2.15]}, "height_over_the_clean_face's_outermost_heavy_atom_ang": -1.9, "binding_energy_eV": {"r²SCAN": 535.23, "HSE06": 535.3, "PBEsol": 535.3}, "shifts": [{"from": "the substrate's own line", "eV": {"r²SCAN": -0.01, "HSE06": -0.02, "PBEsol": -0.04}, "initial-state_part_in_r²SCAN_eV": -0.15, "final-state_part_in_r²SCAN_eV": 0.14}], "in_r²SCAN": {"bader_charge_without_and_with_the_hole_e": [-1.27, -0.78], "correction_for_the_hole's_images_already_included_eV": 2.55}}, {"line": "O 1s", "atom": "O6", "which_is": "surface O bonded to Ta, and to Hf of the species", "atoms_like_it_with_itself": 1, "bond_lengths_ang": {"Ta": [1.91], "species Hf": [1.99]}, "height_over_the_clean_face's_outermost_heavy_atom_ang": -1.0, "binding_energy_eV": {"r²SCAN": 534.6, "HSE06": 534.62, "PBEsol": 534.71}, "shifts": [{"from": "the substrate's own line", "eV": {"r²SCAN": -0.63, "HSE06": -0.69, "PBEsol": -0.63}, "initial-state_part_in_r²SCAN_eV": -0.65, "final-state_part_in_r²SCAN_eV": 0.02}], "in_r²SCAN": {"bader_charge_without_and_with_the_hole_e": [-1.18, -0.72], "correction_for_the_hole's_images_already_included_eV": 2.61}}], "agreement_of_the_functionals": {"shifts_whose_sign_they_agree_on": 5, "shifts_whose_sign_they_disagree_on": 0, "other_shifts_within_0.1_eV_of_zero_in_one_or_more": 1, "their_mean_span": "0.07 eV, or 11% of the shifts' mean size"}, "clean_face's_top_atoms'_binding_energies_in_r²SCAN_eV": ["O bonded to H and Ta, 1.2 Å deep: 535.55", "O bonded to H and Ta, 0.3 Å deep: 537.35", "O bonded to H and 2 Ta, 1.8 Å deep: 536.95", "O bonded to 2 Ta, 3.0 Å deep: 535.31", "O bonded to 3 Ta, 2.8 Å deep: 535.59"], "structure": {"about": "In Å, with z along the outward normal. The atoms with lines are numbered, and the rest of the species and the slab's nearest atoms follow.", "cell_ang": [[11.128, 0.0, 0.0], [-0.443, 11.412, 0.0], [0.0, 0.0, 26.0]], "atoms": ["Hf1 0.00 0.00 0.00", "N2 -1.38 0.61 1.34", "C3 1.49 -1.53 2.32", "O4 0.95 1.96 -0.16", "O5 0.52 0.45 -2.03", "O6 -1.18 -1.18 -1.08", "C -2.83 0.56 1.25", "C -0.93 1.43 2.45", "H -3.26 0.13 2.16", "H -3.26 1.56 1.12", "H -3.13 -0.06 0.41", "H -1.27 2.47 2.37", "H 0.17 1.44 2.51", "H -1.29 1.04 3.41", "C 2.36 -1.81 0.10", "N 1.38 -1.14 0.94", "H 2.26 -1.50 -0.95", "H 3.39 -1.58 0.42", "H 2.23 -2.90 0.13", "H 0.73 -1.04 2.93", "H 1.35 -2.62 2.44", "H 2.47 -1.29 2.74", "H 1.17 2.64 0.47", "Ta -0.90 -0.83 -2.93", "Ta 1.15 2.31 -2.21", "H 3.66 7.08 -0.31", "H 3.33 0.73 -1.27", "O 0.70 -2.18 -2.86", "O 3.74 -0.93 -3.12", "O -0.53 2.87 -2.73", "O 3.20 6.25 -0.47", "O 1.96 4.01 -1.70", "O 3.12 1.36 -1.97", "O -2.05 0.70 -3.09", "O 1.89 2.03 -3.95", "O -1.99 -2.18 -3.64", "O -0.09 -0.37 -4.74", "H -2.05 -3.87 -1.66", "O 3.38 -3.75 -2.92", "Ta 3.32 0.73 -3.95", "Ta 1.55 -3.48 -3.76"]}, "run_times": ["the ground state of a slab in VASP, in PBEsol and then r²SCAN and then HSE06, with its answer to a field (119 atoms): 1,668 s on 16 vCPUs (AMD EPYC).", "a core hole of a slab in VASP, in PBEsol and then r²SCAN and then HSE06, 6 runs (119 atoms): 983 to 1,490 s each on 16 vCPUs (AMD EPYC, Intel Xeon)."]}